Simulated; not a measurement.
{"formula": "Sr3Pd20Si6", "space_group": "Fm-3m", "property": "Bader charges", "method": {"name": "r²SCAN, with Bader's analysis of the density", "program": "our DFT code", "known_error": "In our tests on over 100 crystals, our DFT code's and VASP's mean charges of an element differed by 0.01 e in the median, and by about 0.3 e at most, in perchlorates, where our DFT code's match a calculation with all the electrons."}, "notes": ["A Bader charge is not an oxidation state: in a salt it's usually smaller, and in an alloy it also counts how the atoms share the space.", "Our own script averages the atoms' charges, and gives any maximum of the density on a bond between two like atoms of a non-metal or metalloid to those atoms.", "Electrons between the atoms, as in an electride, count as an atom's unless the density has a maximum there."], "values": {"mean_charges_e": {"Sr": 1.36, "Pd": -0.45, "Si": 0.81}, "mean_basin_volumes_Å3": {"Sr": 16.0, "Pd": 18.1, "Si": 10.3}}, "structure": {"cell": {"a": 12.349}, "sites": [["Sr", "4a", 0, 0, 0], ["Sr", "8c", 0.25, 0.25, 0.25], ["Pd", "32f", 0.387, 0.387, 0.387], ["Pd", "48h", 0, 0.1735, 0.1735], ["Si", "24e", 0.2678, 0, 0]], "relaxed_in": "r²SCAN", "starting_structure": "a calculated one from the Alexandria database"}, "ground_state": {"method": "r²SCAN", "program": "our DFT code", "energy_above_hull_meV_per_atom": 0, "magnetic_order": "none"}, "run_times": {"this_property": ["Our DFT code, r²SCAN single point with Bader charges (29 atoms, 6×6×6 k-mesh): 21 s on 16 vCPUs (AMD EPYC)."]}}